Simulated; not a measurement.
{"formula": "InGaTe3", "space_group": "Cc", "property": "Seebeck coefficient against doping and temperature", "of": {"carriers": "holes"}, "method": {"name": "Boltzmann equation at a constant relaxation time, on r²SCAN's bands with spin–orbit coupling and without rVV10", "program": "The DFT code and BoltzTraP2 26.3.1", "known_error": "In our tests on 18 doped crystals with gaps under 1 eV in r²SCAN, it missed 76 measured coefficients by 24 μV/K in the median, and nine in ten by under 100."}, "notes": ["BoltzTraP2 interpolated the bands from 463 k-points that symmetry leaves distinct, and misses further points near the edges by about 1 meV.", "Each mass is that of one parabolic band with as many holes and the same conductivity or Seebeck coefficient. Those are of the holes alone, and count the undoped crystal's own among them.", "The values without an axis are for grains of all orientations side by side. In so low a symmetry the axes are the conductivity's principal ones, which are found anew at each doping and temperature.", "While one sign of carrier conducts, the coefficient depends on how the relaxation time changes with energy, and not on its length. The second set of values has scattering in proportion to the density of states, which in doped crystals missed measurements by more, nearly always falling short, and sometimes had the wrong sign.", "Doping only moves the Fermi level in the static crystal's bands, which is crude at 10²¹ per cm³. Phonon drag and polarons are left out, and whether the crystal can be so doped or so heated isn't calculated.", "The remaining notes are on the crystal's structure and ground state.", "Without spin–orbit coupling, a narrow gap in r²SCAN+rVV10 of a compound of Sb, Te, Hg or Tl can be too wide as well as too narrow.", "With spin–orbit coupling a gap in r²SCAN+rVV10 is usually too narrow, so it needn't be nearer the real one than the gap without."], "caution": "Some of these results are doubtful; see the notes after them.", "values": {"net_doping_per_cm3": [1e+18, 1e+19, 1e+20, 1e+21], "seebeck_coefficient_microvolt_per_K": {"300 K": [380, 199, 80, 35], "600 K": [506, 314, 156, 64], "900 K": [352, 391, 217, 90]}, "seebeck_coefficient_with_scattering_by_density_of_states_microvolt_per_K": {"300 K": [296, 120, 21, -5], "600 K": [408, 216, 63, -3], "900 K": [376, 284, 111, 6]}, "seebeck_coefficient_by_axis_microvolt_per_K": {"best conducting": {"300 K": [378, 196, 72, 32], "600 K": [496, 303, 142, 58], "900 K": [393, 376, 201, 81]}, "second": {"300 K": [379, 200, 91, 43], "600 K": [520, 329, 173, 76], "900 K": [179, 409, 233, 104]}, "third": {"300 K": [392, 215, 101, 32], "600 K": [542, 351, 192, 65], "900 K": [398, 426, 254, 96]}}, "conductivity_over_relaxation_time_1e18_per_ohm_m_s": {"300 K": [0.082, 0.76, 5.4, 31], "600 K": [0.06, 0.58, 4.8, 29], "900 K": [0.064, 0.45, 4.0, 26]}, "conductivity_over_relaxation_time_by_axis_1e18_per_ohm_m_s": {"best conducting": {"300 K": [0.18, 1.6, 11, 49], "600 K": [0.12, 1.2, 9.3, 46], "900 K": [0.12, 0.88, 7.5, 42]}, "second": {"300 K": [0.042, 0.38, 2.9, 22], "600 K": [0.032, 0.31, 2.7, 20], "900 K": [0.038, 0.26, 2.4, 18]}, "third": {"300 K": [0.027, 0.25, 2.2, 21], "600 K": [0.024, 0.23, 2.3, 19], "900 K": [0.036, 0.22, 2.2, 18]}}, "undoped_seebeck_coefficient_microvolt_per_K": {"600 K": -95, "900 K": -127}, "undoped_seebeck_coefficient_with_scattering_by_density_of_states_microvolt_per_K": {"600 K": 272, "900 K": 121}, "undoped_seebeck_coefficient_by_axis_microvolt_per_K": {"best conducting": {"600 K": -53, "900 K": -146}, "second": {"600 K": -250, "900 K": -130}, "third": {"600 K": -30, "900 K": -62}}, "undoped_conductivity_over_relaxation_time_1e18_per_ohm_m_s": {"600 K": 0.0017, "900 K": 0.048}, "undoped_conductivity_over_relaxation_time_by_axis_1e18_per_ohm_m_s": {"best conducting": {"600 K": 0.003, "900 K": 0.084}, "second": {"600 K": 0.0012, "900 K": 0.035}, "third": {"600 K": 0.00083, "900 K": 0.025}}, "undoped_carriers_of_each_sign_per_cm3": {"600 K": 1.3e+16, "900 K": 4.5e+17}, "fermi_level_below_the_valence_band_top_eV": {"300 K": [-0.05, 0.02, 0.14, 0.38], "600 K": [-0.17, -0.04, 0.11, 0.36], "900 K": [-0.31, -0.14, 0.05, 0.33]}, "conductivity_mass_in_electron_masses": {"300 K": [0.34, 0.37, 0.53, 0.91], "600 K": [0.47, 0.49, 0.59, 0.98], "900 K": [0.61, 0.62, 0.7, 1.1]}, "seebeck_mass_in_electron_masses": {"300 K": [0.41, 0.44, 0.6, 1.2], "600 K": [0.55, 0.57, 0.69, 1.1], "900 K": [0.71, 0.72, 0.8, 1.1]}, "highest_power_factor_over_relaxation_time_1e10_W_per_m_K2_s": {"300 K": 4.2, "600 K": 14, "900 K": 24}, "doping_at_that_power_factor_per_cm3": {"300 K": 5e+20, "600 K": 5e+20, "900 K": 4e+20}, "seebeck_coefficient_at_that_power_factor_microvolt_per_K": {"300 K": 48, "600 K": 92, "900 K": 130}, "with_a_coefficient_of_at_least_100_microvolt_per_K": {"highest_power_factor_over_relaxation_time_1e10_W_per_m_K2_s": {"300 K": 3.5, "600 K": 14}, "doping_at_that_power_factor_per_cm3": {"300 K": 4e+19, "600 K": 4e+20}, "seebeck_coefficient_at_that_power_factor_microvolt_per_K": {"300 K": 115, "600 K": 101}}, "gap_of_these_bands_eV": 0.83}, "structure": {"cell": {"a": 7.439, "b": 12.891, "c": 7.454, "beta": 110.14}, "sites": [["In", "4a", 0, 0.0895, 0], ["Ga", "4a", 0.0264, 0.2515, 0.5003], ["Te", "4a", 0.1097, 0.4162, 0.3521], ["Te", "4a", 0.1444, 0.2715, 0.8813], ["Te", "4a", 0.18, 0.085, 0.4014]], "relaxed_in": "r²SCAN+rVV10", "starting_structure": "a calculated one, made by putting other elements into a structure from the Materials Project or the Crystallography Open Database and relaxing it with the learned potential PET-OMat"}, "ground_state": {"method": "r²SCAN+rVV10", "program": "dft", "energy_above_hull_meV_per_atom": 3, "magnetic_order": "none"}, "notes_on_the_results": {"notes": ["The undoped crystal's own electrons and holes change the coefficient by 10 μV/K or more up to 10¹⁸ per cm³ at 900 K, and the second set's often at heavier doping and lower temperature too. Those values hang on the gap, and on giving electrons and holes the same relaxation time. r²SCAN usually makes a gap too narrow. HSE06 gives these bands a gap of 1.18 eV.", "The bands have a gap of 0.83 eV, against a gap of 0.98 eV without spin–orbit coupling.", "Within 0.3 eV of their top, the valence bands have maxima at Γ (one valley) and at Γ (one valley, 0.21 eV lower).", "The undoped values hang on the gap, and the coefficient above all on the assumption that electrons and holes have the same relaxation time. At 600 and 900 K the two sets disagree even in its sign, so the bands alone don't settle it. At 600 K they hold only for a perfect crystal, since a real one's defects can outnumber so few carriers. At 300 K the gap is too wide for the sums to give them.", "The highest power factor is sought among the dopings of 10¹⁷ to 10²¹ per cm³ that give the coefficient the carriers' own sign, and leave the Fermi level within 0.5 eV of the gap. At 300 and 600 K its coefficient is under 100 μV/K in size, so the carriers' own conduction of heat would leave a poor thermoelectric."]}, "run_times": {"this_property": ["r²SCAN single point, 2 runs (10 atoms): 10 s (3×3×3 k-mesh) and 31 s (5×5×5 k-mesh) on 4 vCPUs.", "r²SCAN single point with band energies (10 atoms, 3×3×3 k-mesh, bands at 77 k-points): 15 s on 16 vCPUs (AMD EPYC).", "r²SCAN single point with band energies (10 atoms, 3×3×3 k-mesh, bands at 24 k-points): 23 s on 4 vCPUs (AMD EPYC).", "r²SCAN+SOC single point with band energies, 5 runs (10 atoms, 3×3×3 k-mesh): from 29 s (bands at 35 k-points) to 1.9 min (bands at 158 k-points) on 16 vCPUs (AMD EPYC), summing to 5.5 min.", "BoltzTraP2, band interpolation and Boltzmann transport (10 atoms, 16 bands, 463 irreducible k-points): 21 s on 4 vCPUs (Intel Xeon).", "BoltzTraP2, band interpolation and search for valleys (10 atoms, 16 bands, 463 irreducible k-points): 16 s on 4 vCPUs (Intel Xeon).", "Together these used 98 vCPU-minutes."]}}